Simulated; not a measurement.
{"property": "hyperfine couplings of a paramagnetic defect, as ESR and ENDOR would see them", "host": "monoclinic HfO₂", "formula": "HfO2", "defect": "In on a site of Hf", "symbol": "In_Hf", "charge": 1, "spin_S": "1", "method": "Every coupling is calculated by DFT, and not measured, in the plane-wave PAW program VASP 6.6.1 (a patched build), with the tensors as in Szász, Hornos, Marsman and Gali (Phys. Rev. B 88, 075202). Each is under its method's name: the screened hybrid HSE06; DD-PBE0, an unscreened hybrid with a share of 1/ε∞ = 0.22 of exact exchange (with ε∞ from r²SCAN in our DFT code); the meta-GGA r²SCAN; or the GGA PBEsol. With less exact exchange a trapped carrier tends to spread further. The cell has 144 sites, on r²SCAN's lattice from our DFT code, with the Γ point alone, a cutoff of 400 eV and the PAW files Hf_sv, In_d and O. The starting structure and the spin came from an earlier search over sites, shapes and spins, in r²SCAN and HSE06 in our DFT code. HSE06 relaxed it at that spin, aiming at forces under 0.05 eV/Å. Each method was then made self-consistent at that one structure and spin, from HSE06's orbitals. The contact term includes VASP's perturbative term for the core's polarisation at O, which VASP finds with a GGA's potential in every method. It leaves out the frozen core's polarisation at Hf and In. No quadrupole coupling is given for Hf, as the field gradient there depends too much on the PAW file or on spin–orbit coupling. No zero-field splitting is given, since this method can't give one for spins on heavier atoms or on separate anions. The calculation is scalar-relativistic, with no spin–orbit coupling, and so has no g shift and no orbital term. It has no vibrations either. Nuclear spins, moments and abundances are from EasySpin's table, after Stone (IAEA INDC(NDS)-0658 and 0650).", "lab_check": "For nuclei other than transition-metal guests' own, the method passed its check against 73 measured couplings of 45 centres: HSE06's median error in a coupling's size was 7%, with 65 within 30%. DD-PBE0's was 7%, r²SCAN's 10% and PBEsol's 19%. HSE06's median error in 16 measured quadrupole couplings' sizes was 8%, and 58 of 71 centres had the point group of their source's model. Signs weren't checked, and many of the measured values were read from abstracts or from others' tables. Another 8 measured centres have no finished calculation.", "known_error": "In tests in HSE06 on a few centres, the largest coupling of the atom with the most spin changed by up to 7% in a cell twice as large (5 centres, in SiC, AlN, Si₃N₄ and HfO₂), by up to 3% with a higher cutoff and finer grids (9 centres), and by under 1% when relaxed further (10). In the first two of those tests, weaker couplings changed by up to 11% and 6%. All of those were at the Γ point. For five more centres in smaller cells of InGaZnO₄, In₂O₃ and ZnO, three of them at a mean-value point, the higher cutoff and finer grids changed none by over 4%. In narrower gaps the spin reaches further, and the errors are larger: for Se⁺ in Si, in PBEsol, 512 sites on a mesh changed the nearest Si's coupling by about 20%, and a weaker one by over a factor of two. Each PAW file was tested on a few small radicals or free ions, against all-electron X2C in PySCF in the same functional, with the coupling's operator by our own code. Each isotope below has VASP's error in a for the worst test with s-like spin, and for the worst with pure p or d spin, whose a comes from polarisation alone, where there was such a test. Those errors are percentages of the all-electron HSE06 value, and a positive one lies on the side away from zero. With p or d spin, much of r²SCAN's and PBEsol's difference from HSE06 in a is this error in the core's treatment, so b and the atoms' spins compare the functionals more fairly. The field gradients weren't tested in that way. Quadrupole couplings of B, Zn, Ga, Ge and In may be somewhat off. Searching 61 defects again, with three times the random moves, found a lower state at 7 of their 183 stable charges (4%).", "definitions": "Couplings are for H = S·A·I, with the state's whole spin S, and include the sign of the isotope's magnetic moment. The isotropic part a is the contact term. The axial part b is half of the dipolar principal value of largest size, so an axial tensor has a + 2b along its axis and a − b across it. At g = 2, 28.0 MHz splits a line by 1 mT. Vzz is the electric field gradient's principal value of largest size, and η is |Vxx − Vyy|/|Vzz|. In the methods other than HSE06, b and Vzz are from the principal values whose axes lie nearest to HSE06's. An atom's spin is the net spin, in electrons, of all the space that is nearer to it than to any other atom, so a vacancy's is shared among its neighbours. The parts by angular momentum are those within its PAW sphere, which misses much of a diffuse orbital and can take in some of a neighbour's. Places are in Å from the defect's middle. They and the axes are in the Cartesian frame of the primitive cell below. A small v is a vacancy.", "notes": ["The search met a lower state, at this charge or another, in which the host had rearranged further or another defect had formed. That state wasn't taken as a start."], "structure_in_HSE06": {"in_words": "One In lies on a 7-fold site of Hf, with 7 O at 2.08 to 2.50 Å.", "atoms_as_element_x_y_z_spin": ["In 0.00 0.00 0.00 0.00", "O -1.87 0.84 -0.32 0.07", "O 0.63 1.39 1.46 0.00", "O 1.43 -1.28 -1.01 0.02", "O 1.05 1.47 -1.23 0.00", "O -1.28 -1.70 0.60 0.84", "O 1.03 -1.22 1.69 0.00", "O -0.85 -0.80 -2.21 0.61", "O -0.48 -1.53 -4.37 0.33"]}, "spin_on_all_atoms_by_element": {"HSE06": {"Hf": -0.06, "In": 0.0, "O": 2.07}, "DD-PBE0": {"Hf": -0.06, "In": 0.0, "O": 2.06}, "r²SCAN": {"Hf": -0.07, "In": 0.0, "O": 2.08}, "PBEsol": {"Hf": -0.06, "In": 0.0, "O": 2.06}}, "isotopes": {"¹¹⁵In": {"I": "9/2", "γ/2π_MHz/T": 9.386, "Q_barn": 0.77, "natural_abundance_percent": 95.71, "tests_on_radicals": {"with s-like spin": {"all_electron_a_in_HSE06_MHz": 3007, "VASP's_error_percent": {"HSE06": -3, "r²SCAN": 0, "PBEsol": 1}}, "with pure p spin": {"all_electron_a_in_HSE06_MHz": -489, "VASP's_error_percent": {"HSE06": -3, "r²SCAN": 2, "PBEsol": -2}}, "VASP's_error_in_b_in_HSE06_percent": 0}}, "¹⁷O": {"I": "5/2", "γ/2π_MHz/T": -5.774, "Q_barn": -0.0256, "natural_abundance_percent": 0.038, "tests_on_radicals": {"with s-like spin": {"all_electron_a_in_HSE06_MHz": -275, "VASP's_error_percent": {"HSE06": 3, "r²SCAN": 15, "PBEsol": 6}}, "with pure p spin": {"all_electron_a_in_HSE06_MHz": -58.8, "VASP's_error_percent": {"HSE06": 5, "r²SCAN": 69, "PBEsol": 19}}, "VASP's_error_in_b_in_HSE06_percent": 2}}, "¹⁷⁷Hf": {"I": "7/2", "γ/2π_MHz/T": 1.728, "Q_barn": 3.37, "natural_abundance_percent": 18.6, "tests_on_radicals": {"with pure d spin": "none", "with s-like spin": {"all_electron_a_in_HSE06_MHz": 511, "VASP's_error_percent": {"HSE06": 10, "r²SCAN": 10, "PBEsol": 12}}, "VASP's_error_in_b_in_HSE06_percent": -7}}}, "about_the_shells": "No symmetry was imposed on the runs. The approximate point group has those of the crystal's operations that keep the nearby atoms within 0.07 Å (0.2 Å in a flexible network, if its bonds match), and the main spins and their couplings within 15%, in HSE06 or on a mesh if one was run. Spins and tensors are averaged over it, since the supercell and its k-point often have less symmetry than the defect. Where they split like nuclei by more than that, the group found is too low. A shell is the nuclei of one element that lie about as far from the defect's middle and whose principal values match within about 5% of the largest, by symmetry or by chance. Its values are their mean, and its place, neighbours and axis are those of one of them. Only the defect's own atoms, those with the most spin and the most strongly coupled are given, and none that lies nearly as close to the defect's image in the next cell. The values are for one frozen structure, whose spin can be gathered on fewer atoms than ESR finds. A real centre that hops or tunnels between like distortions shows their average, and one on another of the host's sites may differ.", "approximate_point_group": "C1", "shells": [{"nucleus": "¹¹⁵In", "count": 1, "role": "the defect's own", "place_Å": "0.00 0.00 0.00", "from_the_nearest_atom_with_the_most_spin_Å": 2.21, "neighbours": "7 O at 2.08 to 2.50 Å", "spin_on_each_atom": {"HSE06": -0.003, "DD-PBE0": -0.002, "r²SCAN": -0.003, "PBEsol": 0.0}, "spin_in_its_sphere_in_HSE06": {"s": -0.008, "p": -0.007, "d": 0.007}, "isotropic_a_MHz": {"HSE06": -105, "DD-PBE0": -103, "r²SCAN": -105, "PBEsol": -76.6}, "axial_b_MHz": {"HSE06": 1.61, "DD-PBE0": 1.59, "r²SCAN": 1.51, "PBEsol": 1.54}, "principal_values_in_HSE06_MHz": [-108, -106, -102], "axis_of_b_in_HSE06": "0.12 0.14 0.98", "quadrupole_coupling_eQVzz/h_MHz": {"HSE06": 125, "DD-PBE0": 124, "r²SCAN": 121, "PBEsol": 124}, "η_in_HSE06": 0.94}, {"nucleus": "¹⁷O", "count": 1, "role": "the one with the most spin in HSE06", "place_Å": "-1.28 -1.70 0.60", "neighbours": "2 Hf at 2.14 to 2.29 Å and 1 In at 2.21 Å", "spin_on_each_atom": {"HSE06": 0.839, "DD-PBE0": 0.819, "r²SCAN": 0.701, "PBEsol": 0.512}, "spin_in_its_sphere_in_HSE06": {"s": 0.012, "p": 0.672}, "isotropic_a_MHz": {"HSE06": -23.6, "DD-PBE0": -22.3, "r²SCAN": -41.9, "PBEsol": -10.1}, "core's_part_of_a_in_HSE06_MHz": 53.2, "axial_b_MHz": {"HSE06": -61.1, "DD-PBE0": -59.8, "r²SCAN": -50.9, "PBEsol": -33.1}, "principal_values_in_HSE06_MHz": [-146, 39.1, 35.8], "axis_of_b_in_HSE06": "-0.47 0.80 0.38", "quadrupole_coupling_eQVzz/h_MHz": {"HSE06": -13.9, "DD-PBE0": -13.6, "r²SCAN": -11.0, "PBEsol": -6.23}, "η_in_HSE06": 0.17}, {"nucleus": "¹⁷O", "count": 1, "place_Å": "-0.85 -0.80 -2.20", "from_the_nearest_atom_with_the_most_spin_Å": 2.98, "neighbours": "2 Hf at 2.07 to 2.10 Å, 1 O at 2.32 Å and 1 In at 2.50 Å", "spin_on_each_atom": {"HSE06": 0.611, "DD-PBE0": 0.6, "r²SCAN": 0.562, "PBEsol": 0.508}, "spin_in_its_sphere_in_HSE06": {"s": 0.01, "p": 0.512}, "isotropic_a_MHz": {"HSE06": -24.6, "DD-PBE0": -23.0, "r²SCAN": -39.2, "PBEsol": -13.4}, "core's_part_of_a_in_HSE06_MHz": 40.9, "axial_b_MHz": {"HSE06": -47.6, "DD-PBE0": -46.8, "r²SCAN": -43.4, "PBEsol": -36.0}, "principal_values_in_HSE06_MHz": [-120, 23.7, 22.2], "axis_of_b_in_HSE06": "0.02 0.06 1.00", "quadrupole_coupling_eQVzz/h_MHz": {"HSE06": -11.3, "DD-PBE0": -11.1, "r²SCAN": -9.95, "PBEsol": -8.11}, "η_in_HSE06": 0.31}, {"nucleus": "¹⁷O", "count": 1, "place_Å": "-0.48 -1.53 -4.37", "from_the_nearest_atom_with_the_most_spin_Å": 5.04, "neighbours": "3 Hf at 2.10 to 2.15 Å and 1 O at 2.32 Å", "spin_on_each_atom": {"HSE06": 0.329, "DD-PBE0": 0.332, "r²SCAN": 0.329, "PBEsol": 0.314}, "spin_in_its_sphere_in_HSE06": {"s": 0.008, "p": 0.283}, "isotropic_a_MHz": {"HSE06": -24.9, "DD-PBE0": -23.7, "r²SCAN": -31.2, "PBEsol": -15.6}, "core's_part_of_a_in_HSE06_MHz": 22.9, "axial_b_MHz": {"HSE06": -26.9, "DD-PBE0": -27.0, "r²SCAN": -26.5, "PBEsol": -24.2}, "principal_values_in_HSE06_MHz": [-78.7, 2.16, 1.67], "axis_of_b_in_HSE06": "-0.31 0.49 0.82", "quadrupole_coupling_eQVzz/h_MHz": {"HSE06": -5.1, "DD-PBE0": -5.17, "r²SCAN": -5.06, "PBEsol": -4.61}, "η_in_HSE06": 0.28}, {"nucleus": "¹⁷O", "count": 1, "place_Å": "-1.77 -4.15 -0.29", "from_the_nearest_atom_with_the_most_spin_Å": 2.65, "neighbours": "3 Hf at 2.04 to 2.16 Å", "spin_on_each_atom": {"HSE06": 0.085, "DD-PBE0": 0.091, "r²SCAN": 0.114, "PBEsol": 0.117}, "spin_in_its_sphere_in_HSE06": {"s": 0.002, "p": 0.076}, "isotropic_a_MHz": {"HSE06": -6.96, "DD-PBE0": -6.63, "r²SCAN": -9.55, "PBEsol": -3.95}, "core's_part_of_a_in_HSE06_MHz": 6.17, "axial_b_MHz": {"HSE06": -7.34, "DD-PBE0": -7.85, "r²SCAN": -9.49, "PBEsol": -9.12}, "principal_values_in_HSE06_MHz": [-21.6, 0.51, 0.24], "axis_of_b_in_HSE06": "0.43 0.90 0.01", "quadrupole_coupling_eQVzz/h_MHz": {"HSE06": -1.61, "DD-PBE0": -1.7, "r²SCAN": -1.97, "PBEsol": -1.79}, "η_in_HSE06": 0.55}, {"nucleus": "¹⁷O", "count": 1, "place_Å": "-1.87 0.84 -0.32", "from_the_nearest_atom_with_the_most_spin_Å": 2.77, "neighbours": "2 Hf at 2.07 to 2.10 Å and 1 In at 2.08 Å", "spin_on_each_atom": {"HSE06": 0.069, "DD-PBE0": 0.073, "r²SCAN": 0.097, "PBEsol": 0.109}, "spin_in_its_sphere_in_HSE06": {"s": 0.002, "p": 0.063}, "isotropic_a_MHz": {"HSE06": -6.85, "DD-PBE0": -6.57, "r²SCAN": -8.77, "PBEsol": -3.87}, "core's_part_of_a_in_HSE06_MHz": 5.08, "axial_b_MHz": {"HSE06": -3.15, "DD-PBE0": -3.31, "r²SCAN": -4.25, "PBEsol": -4.83}, "principal_values_in_HSE06_MHz": [-13.2, -6.8, -0.6], "quadrupole_coupling_eQVzz/h_MHz": {"HSE06": -2.89, "DD-PBE0": -2.85, "r²SCAN": -2.38, "PBEsol": -1.88}, "η_in_HSE06": 0.53}, {"nucleus": "¹⁷⁷Hf", "count": 1, "place_Å": "0.42 -2.38 -2.62", "from_the_nearest_atom_with_the_most_spin_Å": 3.7, "neighbours": "7 O at 2.07 to 2.19 Å", "spin_on_each_atom": {"HSE06": -0.018, "DD-PBE0": -0.017, "r²SCAN": -0.017, "PBEsol": -0.013}, "spin_in_its_sphere_in_HSE06": {"s": -0.001, "p": -0.001, "d": -0.018}, "isotropic_a_MHz": {"HSE06": -11.3, "DD-PBE0": -10.9, "r²SCAN": -10.8, "PBEsol": -9.3}, "axial_b_MHz": {"HSE06": 0.37, "DD-PBE0": 0.36, "r²SCAN": 0.35, "PBEsol": 0.26}, "principal_values_in_HSE06_MHz": [-11.8, -11.4, -10.5], "axis_of_b_in_HSE06": "0.77 0.63 0.13"}, {"nucleus": "¹⁷⁷Hf", "count": 1, "place_Å": "-3.11 -2.79 0.42", "from_the_nearest_atom_with_the_most_spin_Å": 2.14, "neighbours": "7 O at 2.04 to 2.20 Å", "spin_on_each_atom": {"HSE06": -0.016, "DD-PBE0": -0.016, "r²SCAN": -0.016, "PBEsol": -0.012}, "spin_in_its_sphere_in_HSE06": {"s": -0.001, "p": -0.001, "d": -0.016}, "isotropic_a_MHz": {"HSE06": -9.38, "DD-PBE0": -9.2, "r²SCAN": -9.19, "PBEsol": -6.94}, "axial_b_MHz": {"HSE06": -0.36, "DD-PBE0": -0.35, "r²SCAN": -0.32, "PBEsol": -0.19}, "principal_values_in_HSE06_MHz": [-10.1, -9.35, -8.69]}], "agreement_between_methods": {"about": "Each is against HSE06. The overlap is 1 − Σ|s − s′|/Σ(|s| + |s′|) over all atoms, and is 1 where their spins are the same. The counts and the mean are over the shells above that have a principal value of 5 MHz or more in HSE06, and the mean is of the changes' sizes, in the principal value whose axis lies nearest to that of HSE06's largest. DD-PBE0 has nearly HSE06's share of exact exchange in this host, so their agreement is little test.", "DD-PBE0": {"overlap_of_the_atoms'_spins": 0.99, "shells_with_the_same_sign_of_a": "8 of 8", "same_strongest_shell": true, "mean_change_in_the_largest_principal_value_percent": 2}, "r²SCAN": {"overlap_of_the_atoms'_spins": 0.91, "shells_with_the_same_sign_of_a": "8 of 8", "same_strongest_shell": true, "mean_change_in_the_largest_principal_value_percent": 11}, "PBEsol": {"overlap_of_the_atoms'_spins": 0.78, "shells_with_the_same_sign_of_a": "8 of 8", "same_strongest_shell": false, "mean_change_in_the_largest_principal_value_percent": 22}}, "host_crystal": {"space_group": "P2_1/c", "primitive_cell_Å": ["5.1136 0.0000 -0.0068", "0.0000 5.1816 0.0000", "-0.8647 0.0000 5.2237"], "supercell_matrix": [[-1, 2, -1], [1, 2, 1], [2, -1, -1]], "nearest_image_Å": 12.4}, "run_times": ["a rough start in PBEsol or PBEsol+U, an HSE06 relaxation, and the couplings in HSE06 and then in the three other methods, in VASP (144 atoms): 5,431 s on 16 vCPUs (AMD EPYC)."]}